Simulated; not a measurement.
{"reaction": "[VCl₅(H₂O)] + e⁻ ⇌ [VCl₅(H₂O)]⁻", "what": "Reduction of V(V) with 5 × chloride, at a net charge of 0, to V(IV), with no proton", "ligand": {"name": "chloride", "as_a_neutral_molecule": "HCl", "SMILES_without_its_movable_protons,_and_with_its_donors_numbered": "[Cl-:1]"}, "about": "An equilibrium in water at 25 °C and infinite dilution, of the sort that decides what wet etches, cleans and polishes dissolve and keep in solution. A complex here has one central atom, and is given in its lowest form found, with whatever number of bound waters that has. Ions and ligands are crossed to fill series, so many of these species would really precipitate, polymerise or react further, or form too slowly to be seen, and none of that is considered.", "series": ["Reduction of M(V) with 5 × chloride, at a net charge of 0, to M(IV), with no proton", "Reduction of V(V) with 5 × L, at a net charge of 0, to V(IV), with no proton", "Reduction of V(V) with n × chloride, at a net charge of 0, to V(IV), with no proton", "Reduction of V(V) with 5 × chloride, at a net charge of q, to V(IV), with no proton"], "method": {"solvent": "There are two models of the water, both inside a continuum. The fuller one gives each solute 12 explicit outer waters, beyond any that are bound to its centre. The other has no outer waters. The continuum has no hydrogen bonds, and hydrates small or highly charged ions too weakly, so without outer waters a reaction that neutralises charge is often too favourable by many powers of ten.", "structures": "The learned potential OrbMol-v2, with a cheap continuum and corrections from DFT, searched the number of bound waters, the donors, the protons' places, the shape and the conformation. The lowest forms were then relaxed in B3LYP-D4 by PySCF, in C-PCM water with SMD's radii, with def2-SVP on H to F, def2-TZVP on heavier atoms (less the main groups' f functions), and diffuse functions on N, chalcogens and halogens. They were ranked by their free energy in ωB97M-V, the main method, less 8 kJ/mol for each bound water, which is our estimate of its gain from outer waters. The lowest was given outer waters, as were any close second and any likely form with one or two more bound waters, which may last only among outer ones. The lowest of those was then taken, by that method and the potential's vibrations, or by DFT's own where those were in doubt. It's used in every method. The model with no outer waters uses the form from which that cluster was begun, which needn't be its own lowest. Except under its clusters, a species is described below as it is with no outer waters.", "outer_waters": "The learned potential searched about 250 arrangements of the outer waters on that form, and B3LYP-D4 relaxed the whole of the likeliest cluster in which the solute keeps its protons and ligands. Its vibrations are from one-sided differences of DFT's forces, less the potential's estimate of their anharmonic error. A solute X has the chemical potential of X(H₂O)₁₂, less that of (H₂O)₁₂ at a twelfth of the liquid's concentration. One minimum so stands for the liquid's many arrangements. Bound waters may come off as it relaxes, which leaves more than 12 outer ones, and those further ones are subtracted at water's own chemical potential. The solute's conformation isn't searched again among the waters, so it may keep an inner hydrogen bond that they would really open. A free ligand, or an ion with only water's ligands, usually has the mean of two or three independent searches. Any CCSD(T) value with outer waters is ωB97M-V's, plus what CCSD(T) changes in the reaction without them, in which each proton is for this counted as H₃O⁺ less H₂O. There is none if a species has another form among the waters.", "free_energies": "All methods share the terms for nuclear motion: a rigid rotor with B3LYP-D4's unscaled harmonic vibrations, from differences of its forces, with Grimme's free-rotor entropy for modes under about 100 cm⁻¹. Small imaginary wavenumbers, which waters' nearly free turns often give, count as real. The terms include the spin's multiplicity and the symmetry number, which for a complex and its clusters is that of its donors on the nearest ideal polyhedron, halved if it's chiral and its ligand isn't. A linear complex has the whole molecule's, if that is larger. Other forms, conformers and orbital degeneracy aren't counted. Solutes are at 1 mol/L, and water is the pure liquid.", "stand_ins": "So it searched again, with a closed-shell element standing in for the centre, for the outer waters of [VCl₅(H₂O)], and for the forms and outer waters of [VCl₅(H₂O)]⁻. DFT relaxed both results with the real element, and the second was taken if it was clearly lower or a new form.", "energies": "Final energies are single points by PySCF, in the def2-TZVPD basis with density fitting, in SMD's continuum of water at 25 °C, with SMD18's radii for Br and I and at least 2 Å for each metal. Elements past Kr have def2's scalar-relativistic core potentials, and there is no other relativity, no spin–orbit coupling and no counterpoise correction. The second continuum is C-PCM, with 1.2 times the van der Waals radii (1.32 Å for H, and at least 2.4 Å for metals) and no surface tensions. The values in a vacuum are on the same structures. There most ions with two or more negative charges don't bind their last electrons, which only the basis holds in. Open shells are unrestricted. Several fillings of the centre's open shell were tried where its levels lie close.", "water": "With outer waters, a water molecule's chemical potential is the step from (H₂O)₁₂ to (H₂O)₁₃, by the means of about 16 searches of each. Without them, it's that of one molecule in the continuum, at 55.34 mol/L.", "protons": "With outer waters, the proton's chemical potential is calculated, as the step from (H₂O)₁₂ to H⁺(H₂O)₁₂. Without them it isn't calculated: its hydration free energy is −1112.5 kJ/mol, which Tissandier and colleagues derived from measurements (as given by Kelly, Cramer and Truhlar, J. Phys. Chem. B 111, 408).", "electrons": "The electron is at the standard hydrogen electrode, with H₂ gas at 1 bar calculated in the same method.", "properties": "Charges, spins and Wiberg's bond orders are of ωB97M-V's orbitals in SMD, in intrinsic atomic orbitals that are built on the free atoms' Hartree–Fock orbitals. The frontier levels are that calculation's too, where the lowest empty one is often a diffuse state, and the dipole is about the centre of mass.", "tests": "Of 464 species that were searched again with twice the starts, 13 came out over 14 kJ/mol lower with outer waters, which is 2.5 powers of ten in a constant, and 13 as much higher. The largest fall was 25 kJ/mol. Of 925 searches of outer waters on ions that had several, 1 ended over 25 kJ/mol above their middle one, or the lower of two. Such a stray is left out, but wouldn't be noticed in a complex with a ligand, which nearly always has only one. In 189 reactions with no outer waters, ωB97M-V/def2-QZVPPD was 2.9 kJ/mol from the main method on average (4.2% of their free energies' mean size). In 189 reactions with no outer waters, ωB97M-V by Psi4 was 0.9 kJ/mol from the main method on average (1.3% of their free energies' mean size).", "runs": "The runs below include those on rival forms, whose warnings needn't apply to the forms that are used."}, "doubts": ["Some of these results are doubtful; see the notes after them."], "results": [{"model": "with 12 outer waters", "equation": "[VCl₅(H₂O)] + e⁻ ⇌ [VCl₅(H₂O)]⁻", "known_error": "Against 76 potentials that were measured, or follow from measured constants, ωB97M-V's values with 12 outer waters were 0.20 V off on average (34% of their mean size), with a mean error of +0.12. The other methods' average misses were: PBE0-D3(BJ) 0.19, r²SCAN-D4 0.31, CCSD(T) 0.08 (on 12). Between like-charged cases that differ only in the ion or the ligand, the 104 changes were off by 35% of their measured mean size, and 96% of the 83 of 0.2 V or more had the right sign. Within one oxidation state, the 46 changes were off by 14% of their measured mean size, and 100% of the 35 of 0.2 V or more had the right sign. The check of ωB97M-V, whose marks were 0.3 V, 50% and 85%, was passed. For the 5 with this case's charges, the mean error was +0.05, with a standard deviation of 0.33. For the 6 with this ligand, the mean error was +0.02, with a standard deviation of 0.19. Too few have this ion to give an error for those.", "scatter": "Independent searches of one solute's outer waters scatter by about 6 kJ/mol, which here is a standard deviation of about 0.08 in the value.", "standard potential against the hydrogen electrode, in V": {"ωB97M-V": 2.73, "PBE0-D3(BJ)": 2.38, "r²SCAN-D4": 1.65}, "agreement": "The 3 methods agree in sign, and span 1.08, or 40% of ωB97M-V's value. They share the structures and the model of the water, whose errors aren't in that spread."}, {"model": "with no outer waters", "equation": "[VCl₅(H₂O)] + e⁻ ⇌ [VCl₅(H₂O)]⁻", "known_error": "Against 76 potentials that were measured, or follow from measured constants, ωB97M-V's values with no outer waters were 0.47 V off on average (83% of their mean size), with a mean error of +0.43. The other methods' average misses were: PBE0-D3(BJ) 0.36, r²SCAN-D4 0.27, LC-ωPBE-D3(BJ) 0.44, CCSD(T) 0.29 (on 12). Between like-charged cases that differ only in the ion or the ligand, the 104 changes were off by 29% of their measured mean size, and 99% of the 83 of 0.2 V or more had the right sign. Within one oxidation state, the 46 changes were off by 18% of their measured mean size, and 100% of the 35 of 0.2 V or more had the right sign. The check of ωB97M-V, whose marks were 0.3 V, 50% and 85%, was missed. For the 5 with this case's charges, the mean error was +0.32, with a standard deviation of 0.23. For the 6 with this ligand, the mean error was +0.51, with a standard deviation of 0.38. Too few have this ion to give an error for those.", "standard potential against the hydrogen electrode, in V": {"ωB97M-V": 2.89, "PBE0-D3(BJ)": 2.35, "r²SCAN-D4": 1.73, "LC-ωPBE-D3(BJ)": 2.89}, "agreement": "The 4 methods agree in sign, and span 1.16, or 40% of ωB97M-V's value. They share the structures and the model of the water, whose errors aren't in that spread.", "in_another_continuum": {"ωB97M-V in C-PCM": 3.04}}], "free_energy's_parts_kJ_per_mol, with H₂ as the reductant": {"ωB97M-V energy in a vacuum": 1036.2, "ωB97M-V SMD solvation": -180.9, "the protons' cited hydration": -1112.5, "B3LYP-D4 nuclear motion, with spin and symmetry": -22.0, "total with no outer waters": -279.3, "ωB97M-V change to the model with outer waters": 15.6, "total with 12 outer waters": -263.7}, "species": [{"species": "[VCl₅(H₂O)]", "spin": "singlet", "coordination_number": 6, "shape": "octahedral", "opposite_each_other": ["Cl and Cl", "Cl and Cl", "Cl and H₂O"], "bonds_to_the_centre": [{"donor": "Cl", "B3LYP-D4_lengths_Å": [2.153, 2.236, 2.239, 2.241, 2.246], "ωB97M-V_bond_orders": [1.16, 0.93, 0.92, 0.91, 0.91]}, {"donor": "H₂O", "B3LYP-D4_lengths_Å": [2.215], "ωB97M-V_bond_orders": [0.24]}], "ωB97M-V_charges_e": {"V": 1.06, "Cl, on average": -0.25, "H₂O": 0.17}, "most_positive_proton": {"on": "O", "ωB97M-V_charge_e": 0.439, "B3LYP-D4_bond_length_Å": 0.973}, "ωB97M-V_levels_eV": {"highest filled": -10.602, "lowest empty": -3.464}, "ωB97M-V_dipole_D": 4.48, "ωB97M-V_SMD_solvation_energy_kJ_per_mol": -34.5, "B3LYP-D4_zero_point_energy_kJ_per_mol": 83.3, "symmetry_number": 4, "searched": {"relaxations by the learned potential": 352, "constitutions ranked by DFT": 11, "forms that DFT began to relax": 10}, "other_forms": [{"form": "[VCl₅]", "spin": "singlet", "shape": "trigonal bipyramidal", "donors": {"Cl": 5}, "free_energy_above_it_with_no_outer_waters_kJ_per_mol": {"ωB97M-V": 14.8, "PBE0-D3(BJ)": 13.7, "r²SCAN-D4": 21.7, "LC-ωPBE-D3(BJ)": 12.5}}], "B3LYP-D4_harmonic_wavenumbers_cm⁻¹": "88 92 110 124 186 188 193 213 222 223 249 260 346 347 358 404 537 697 1586 3718 3794", "B3LYP-D4_atoms_Å": "V 0.000 0.000 0.000; Cl -0.499 1.685 1.391; Cl -2.072 -0.794 0.275; Cl -0.399 1.003 -1.863; Cl 2.162 0.599 0.100; Cl 0.618 -1.986 -0.828; O 0.400 -1.041 1.914; H 0.646 -0.477 2.669; H 1.062 -1.754 1.892", "its_clusters_with_outer_waters": [{"hydrogen_bonds_given_to_the_outer_waters": 2, "hydrogen_bonds_taken_from_them": 3, "ωB97M-V_charge_on_them_e": 0.24, "B3LYP-D4_bonds_to_the_centre_Å": {"Cl": [2.221, 2.237, 2.238, 2.24, 2.381], "H₂O": [1.935]}, "ωB97M-V_chemical_potential_less_that_with_no_outer_waters_kJ_per_mol": -4.9}], "the_first_cluster's_B3LYP-D4_atoms_Å": "V 0.000 0.000 0.000; Cl -0.424 0.267 2.183; Cl -2.148 -0.469 -0.414; Cl -0.274 2.144 -0.509; Cl 2.280 0.525 0.444; Cl 0.598 -0.601 -2.071; O 0.442 -1.823 0.473; H 0.563 -2.173 1.449; H 1.007 -2.470 -0.134; O -1.324 -4.223 3.504; H -1.158 -4.866 2.773; H -2.172 -3.808 3.285; O -1.560 -3.961 -0.480; H -1.184 -3.120 -0.171; H -1.017 -4.198 -1.264; O 0.868 -2.820 2.751; H 0.032 -3.216 3.114; H 1.407 -3.593 2.475; O 1.824 -3.460 -0.809; H 1.377 -3.915 -1.564; H 2.681 -3.042 -1.089; O -0.513 -5.764 1.303; H 0.418 -5.476 1.416; H -0.903 -5.100 0.678; O 2.207 -4.883 1.444; H 2.135 -4.507 0.530; H 2.723 -5.701 1.375; O 0.151 -7.260 -1.006; H 1.007 -7.693 -0.868; H -0.079 -6.865 -0.133; O 0.226 -4.915 -2.403; H 0.251 -5.829 -2.019; H 0.137 -5.017 -3.362; O 4.185 -2.210 -0.984; H 3.986 -1.263 -1.049; H 4.309 -2.378 -0.014; O 4.363 -2.898 1.677; H 3.703 -3.619 1.690; H 3.969 -2.214 2.266; O 2.992 -1.075 3.314; H 2.181 -1.626 3.291; H 2.818 -0.375 2.662; O 3.380 2.194 -2.226; H 2.939 1.810 -2.999; H 3.013 1.701 -1.471"}, {"species": "[VCl₅(H₂O)]⁻", "spin": "doublet", "spins_tried": ["doublet"], "ωB97M-V_⟨S²⟩": 0.765, "coordination_number": 6, "shape": "octahedral", "opposite_each_other": ["Cl and Cl", "Cl and Cl", "Cl and H₂O"], "bonds_to_the_centre": [{"donor": "Cl", "B3LYP-D4_lengths_Å": [2.253, 2.275, 2.279, 2.339, 2.345], "ωB97M-V_bond_orders": [0.86, 0.81, 0.8, 0.65, 0.64]}, {"donor": "H₂O", "B3LYP-D4_lengths_Å": [2.2], "ωB97M-V_bond_orders": [0.24]}], "ωB97M-V_charges_e": {"V": 1.17, "Cl, on average": -0.46, "H₂O": 0.15}, "ωB97M-V_spin_on_the_centre": 1.07, "most_positive_proton": {"on": "O", "ωB97M-V_charge_e": 0.431, "B3LYP-D4_bond_length_Å": 0.972}, "ωB97M-V_levels_eV": {"highest filled": -9.673, "lowest empty": -2.13}, "ωB97M-V_dipole_D": 6.51, "ωB97M-V_SMD_solvation_energy_kJ_per_mol": -215.4, "B3LYP-D4_zero_point_energy_kJ_per_mol": 81.1, "symmetry_number": 4, "searched": {"relaxations by the learned potential": 352, "constitutions ranked by DFT": 8, "forms that DFT began to relax": 11}, "other_forms": [{"form": "[VCl₅]⁻", "spin": "doublet", "shape": "trigonal bipyramidal", "donors": {"Cl": 5}, "free_energy_above_it_with_no_outer_waters_kJ_per_mol": {"ωB97M-V": 8.1, "PBE0-D3(BJ)": 2.1, "r²SCAN-D4": 6.1, "LC-ωPBE-D3(BJ)": 4.3}}], "B3LYP-D4_harmonic_wavenumbers_cm⁻¹": "72 94 115 121 162 166 176 188 196 204 222 258 295 323 329 355 526 647 1573 3728 3804", "B3LYP-D4_atoms_Å": "V 0.000 0.000 0.000; Cl 1.860 0.014 1.428; Cl 1.393 -0.174 -1.795; Cl -0.153 2.247 0.062; Cl -1.342 -0.488 1.771; Cl -1.845 -0.154 -1.430; O 0.158 -2.194 -0.063; H 0.119 -2.615 0.812; H 0.976 -2.521 -0.474", "its_clusters_with_outer_waters": [{"hydrogen_bonds_given_to_the_outer_waters": 2, "hydrogen_bonds_taken_from_them": 4, "ωB97M-V_charge_on_them_e": 0.03, "B3LYP-D4_bonds_to_the_centre_Å": {"Cl": [2.272, 2.277, 2.285, 2.332, 2.418], "H₂O": [2.065]}, "ωB97M-V_chemical_potential_less_that_with_no_outer_waters_kJ_per_mol": 3.7}], "the_first_cluster's_B3LYP-D4_atoms_Å": "V 0.000 0.000 0.000; Cl 1.257 1.151 1.511; Cl 1.523 0.752 -1.721; Cl -1.391 1.758 -0.445; Cl -1.413 -0.758 1.693; Cl -0.964 -1.373 -1.532; O 1.262 -1.594 0.361; H 0.940 -2.371 0.916; H 2.202 -1.422 0.659; O 2.131 -3.563 -1.591; H 3.023 -3.652 -1.191; H 1.692 -2.900 -1.023; O 4.484 0.700 -0.544; H 4.863 1.550 -0.274; H 3.582 0.901 -0.871; O 2.789 -1.685 -3.509; H 2.340 -0.917 -3.107; H 2.531 -2.430 -2.913; O 0.612 -3.685 1.823; H 0.623 -3.250 2.713; H 1.374 -4.284 1.817; O 5.318 -1.340 -2.359; H 4.467 -1.439 -2.849; H 5.160 -0.572 -1.772; O 5.257 -2.323 5.010; H 4.456 -1.854 4.675; H 5.610 -1.753 5.709; O 4.707 -3.330 -0.554; H 5.064 -2.689 -1.217; H 5.485 -3.723 -0.089; O 3.815 -1.375 1.097; H 4.119 -0.574 0.605; H 4.121 -2.144 0.544; O 6.383 -1.942 2.490; H 6.106 -2.106 3.421; H 5.561 -1.641 2.056; O 0.561 -2.063 4.012; H 1.465 -1.670 3.944; H -0.011 -1.454 3.511; O 3.128 -1.087 3.754; H 3.130 -0.130 3.913; H 3.385 -1.189 2.806; O 6.777 -4.220 1.030; H 6.719 -3.417 1.609; H 7.660 -4.184 0.632"}], "notes_on_the_results": {"doubts": ["[VCl₅(H₂O)]: Other clusters with outer waters were dropped as DFT relaxed them (in 3 attempts, a hydroxide or hydronium ion split off), so any that lasted may be untypical."]}, "run_times": ["a search by a learned potential (OrbMol-v2, with a cheap continuum), with single points by B3LYP-D4 in C-PCM water in PySCF, 2 runs (3 to 12 atoms): 18 to 82 s each on 8 vCPUs (AMD EPYC, Intel Xeon).", "relaxation of the likeliest forms by B3LYP-D4 in C-PCM water, in PySCF, 4 runs (9 atoms): 80 to 993 s each on 8 vCPUs (AMD EPYC).", "a search by a learned potential (OrbMol-v2, with a cheap continuum), with single points and forces by B3LYP-D4 in C-PCM water in PySCF, 2 runs (12 to 15 atoms): 169 to 309 s each on 8 vCPUs (AMD EPYC, Intel Xeon).", "relaxation of the likeliest forms by B3LYP-D4 in C-PCM water, in PySCF (3 atoms): 17 s on 4 vCPUs (AMD EPYC).", "vibrations by B3LYP-D4 in C-PCM water, in PySCF, 4 runs (2 to 6 atoms): 5 to 214 s each on 4 vCPUs (AMD EPYC).", "def2-TZVPD single points in PySCF, in four functionals in SMD water, and in ωB97M-V also in C-PCM and a vacuum, 10 runs (2 to 9 atoms): 5 to 878 s each on 4 vCPUs (AMD EPYC, Intel Xeon).", "vibrations by B3LYP-D4 in C-PCM water, in PySCF, 2 runs (9 atoms): 115 to 206 s each on 16 vCPUs (Intel Xeon).", "a search for forms with more bound waters by a learned potential (OrbMol-v2, with a cheap continuum), with single points by B3LYP-D4 in C-PCM water in PySCF (12 atoms): 35 s on 8 vCPUs (AMD EPYC).", "a search of outer waters by a learned potential (OrbMol-v2, with a cheap continuum), 2 runs (45 atoms): 704 to 715 s each on 32 vCPUs (AMD EPYC).", "relaxation with outer waters by B3LYP-D4 in C-PCM water, in PySCF, 4 runs (45 atoms): 2,145 to 4,563 s each on 16 vCPUs (AMD EPYC, Intel Xeon).", "a search of outer waters by a learned potential (OrbMol-v2, with a cheap continuum), with a closed-shell stand-in for the centre, 2 runs (45 atoms): 1,038 to 1,065 s each on 32 vCPUs (AMD EPYC, Intel Xeon).", "vibrations with outer waters by B3LYP-D4 in C-PCM water, in PySCF, 5 runs (45 atoms): 1,656 to 1,860 s each on 32 vCPUs (AMD EPYC, Intel Xeon).", "def2-TZVPD single points in PySCF, in three functionals in SMD water, 2 runs (45 atoms): 1,282 to 1,434 s each on 16 vCPUs (AMD EPYC).", "a search by a learned potential (OrbMol-v2, with a cheap continuum and a closed-shell stand-in for the centre), with single points and forces by B3LYP-D4 in C-PCM water in PySCF (12 atoms): 269 s on 8 vCPUs (Intel Xeon).", "relaxation by B3LYP-D4 in C-PCM water, in PySCF (2 atoms): 17 s on 4 vCPUs (AMD EPYC)."]}